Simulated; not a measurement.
{"formula": "RbTlI2", "space_group": "P4/mmm", "property": "Bader charges", "method": {"name": "r²SCAN+rVV10, with Bader's analysis of the density", "program": "our DFT code", "known_error": "In our tests on over 100 crystals, our DFT code's and VASP's mean charges of an element differed by 0.01 e in the median, and by about 0.3 e at most, in perchlorates, where our DFT code's match a calculation with all the electrons."}, "notes": ["A Bader charge is not an oxidation state: in a salt it's usually smaller, and in an alloy it also counts how the atoms share the space.", "Our own script averages the atoms' charges, and gives any maximum of the density on a bond between two like atoms of a non-metal or metalloid to those atoms.", "The values leave out spin–orbit coupling.", "The remaining notes are on the crystal's structure and ground state.", "Without spin–orbit coupling, the gap in r²SCAN+rVV10 of a halide of Tl or Pb is typically about 10% too narrow.", "With spin–orbit coupling a gap in r²SCAN+rVV10 is usually too narrow, so it needn't be nearer the real one than the gap without."], "structure": {"cell": {"a": 6.024, "c": 4.278}, "sites": [["Rb", "1a", 0, 0, 0], ["Tl", "1c", 0.5, 0.5, 0], ["I", "2e", 0, 0.5, 0.5]], "relaxed_in": "r²SCAN+rVV10", "starting_structure": "a calculated one from the Alexandria database"}, "values": {"mean_charges_e": {"Rb": 0.81, "Tl": 0.61, "I": -0.71}, "mean_basin_volumes_Å3": {"Rb": 27.6, "Tl": 33.1, "I": 47.3}}, "ground_state": {"method": "r²SCAN+rVV10", "program": "our DFT code", "energy_above_hull_meV_per_atom": 9, "magnetic_order": "none"}, "run_times": {"this_property": ["Our DFT code, r²SCAN+rVV10 single point with Bader charges (4 atoms, 216 k-points): 10 s on 4 vCPUs (Intel Xeon)."]}}